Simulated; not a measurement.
{"formula": "Sb2Se3", "space_group": "Pnma", "property": "a dopant's or impurity's charge states, levels and formation energy", "of": {"defect": "interstitial Li"}, "series": ["Guests between the atoms in Sb2Se3 (Pnma)", "Li between the atoms in different crystals"], "results": {"r²SCAN+rVV10": {"method": {"name": "r²SCAN+rVV10 supercell at one k-point, searched from several starting structures in PBEsol, corrected for its size, and set against HSE06's band edges, with the energies of the states that are stable or nearly so from a larger supercell of 120 atoms at four k-points", "program": "VASP 6.6.1 for the supercells and the alignment of the band edges, and our DFT code for the host's permittivities, gap in HSE06 and competing phases, with our own scripts for the search, the relaxations and the size correction", "known_error": "As it's run here, against 10 measured levels of interstitials (all in Si or Ge), this method was 0.08 eV off on average, or 7% of the gap (18% at worst), where guessing mid-gap is 27% off. Any that it didn't find in the gap (2) count as at its edge. That passed our mark. The tests of the method as it's run here weren't blind: the calculation, and our rules for which values count, were refined after results on those cases had been seen, though nothing was fitted to them. Formation energies were checked only for 8 interstitial 3d metals in Si, and were 0.43 eV (16%) from measured ones on average, and mostly too low.", "formation_energies": "They are VASP's, all lowered by 0.01 eV, which is our DFT code's difference from it on single points at a charge of +1, each with its own elements. That is because VASP's PAW files here are lighter."}, "values": {"host_band_gap_in_HSE06_eV": 1.41, "stable_charges": [1], "further_charges_may_be_stable": true, "transition_levels": [], "formation_energy_with_fermi_level_at_valence_band_top_eV": {"+1": -0.35}, "formation_energy_with_fermi_level_in_mid_gap_eV": 0.35, "growth_for_these_energies": {"favours_the_defect": "most", "chemical_potentials_from_elements_at_0_K_eV": {"Li": -1.93}, "in_equilibrium_with": ["elemental Sb", "solid Li₃Sb₁₁Se₁₈ (structure by analogy)"]}}, "bader_charges": {"method": "Bader's partition of r²SCAN+rVV10's density in our DFT code, on VASP's structures and spins, in units of e. They are usually much smaller than formal charges.", "by_the_cell's_charge": {"+1": {"guest": 0.88, "nearest_neighbours": [{"element": "Se", "count": 4, "mean_charge": -0.81, "in_the_perfect_crystal": -0.66}]}, "−1": {"guest": 0.87, "nearest_neighbours": [{"element": "Se", "count": 4, "mean_charge": -0.85, "in_the_perfect_crystal": -0.66}]}}}, "second_code": {"method": "Our DFT code repeated the stable states in r²SCAN+rVV10 as single points on VASP's structures and spins, with its own PAW files and its own energies of the elements. It then searched each for a lower electronic state, with the spin free and the atoms held. The structures, the band edges, any change in a larger supercell and any hydrogen-like estimate are taken from the first calculation, so those aren't checked.", "formation_energy_from_the_elements_in_mid_gap": {"VASP_eV": -1.57, "dft_eV": -1.58, "difference_as_percent": -0.5}, "search_by_charge": {"+1": "It found no state more than 0.05 eV lower.", "−1": "It found no state more than 0.05 eV lower."}}}, "HSE06": {"method": {"name": "HSE06 supercell at one k-point, with the atoms relaxed from where r²SCAN+rVV10 left them after a search in PBEsol, and corrected for its size, with r²SCAN+rVV10's changes of energy in a larger supercell of 120 atoms at four k-points", "program": "Our DFT code, after the semilocal runs in VASP 6.6.1, with our own scripts for the search, the relaxations and the size correction", "known_error": "As it's run here, against 9 measured levels of interstitials (all in Si or Ge), this method was 0.13 eV off on average, or 12% of the gap (28% at worst), where guessing mid-gap is 26% off. Any that it didn't find in the gap (2) count as at its edge. That missed our pass mark, since it lacked over a fifth of the levels. It gave no value for 1 more. The tests of the method as it's run here weren't blind: the calculation, and our rules for which values count, were refined after results on those cases had been seen, though nothing was fitted to them."}, "values": {"stable_charges": null, "transition_levels": null}}, "DD-RSH-CAM": {"method": {"name": "DD-RSH-CAM supercell at one k-point, with the atoms relaxed from where r²SCAN+rVV10 left them after a search in PBEsol, and corrected for its size, with r²SCAN+rVV10's changes of energy in a larger supercell of 120 atoms at four k-points", "program": "Our DFT code, after the semilocal runs in VASP 6.6.1, with our own scripts for the search, the relaxations and the size correction", "known_error": "As it's run here, against 9 measured levels of interstitials (all in Si or Ge), this method was 0.23 eV off on average, or 20% of the gap (54% at worst), and mostly too high, where guessing mid-gap is 26% off. Any that it didn't find in the gap (2) count as at its edge. That missed our pass mark, since it lacked over a fifth of the levels. It gave no value for 1 more. The tests of the method as it's run here weren't blind: the calculation, and our rules for which values count, were refined after results on those cases had been seen, though nothing was fitted to them."}, "values": {"host_band_gap_eV": 1.37, "stable_charges": [1], "further_charges_may_be_stable": true, "transition_levels": []}}}, "agreement": "The functionals r²SCAN+rVV10 and DD-RSH-CAM agree that this defect can turn positive (a donor level), and that it is stable at a charge of +1. A level counts here however deep it is, and needn't dope the crystal. Further charges may be stable in each. The defect has no settled list of charges in HSE06. Levels that aren't settled in HSE06 are left out of this comparison, and may differ more. These results aren't independent: the hybrids start from r²SCAN+rVV10's structures and spins, or from each other's, and try no other charge, and r²SCAN+rVV10 takes HSE06's band edges.", "formation_energy_from_the_elements_in_mid_gap": {"about": "The guest comes from its element at 0 K, and any atom that it replaces returns to its own, so no compound limits their chemical potentials. The Fermi level is in the middle of HSE06's gap, and each method has its own lowest charge there. The elements have r²SCAN's structures and magnetic orders in each method, but for weak moments and moves worth under 0.05 eV, and any change that r²SCAN found in a larger supercell is added in each. Unless it's noted otherwise, the r²SCAN and rev-vdW-DF2 values are VASP's, shifted by our DFT code's difference from it on single points in r²SCAN. The HSE06 value comes from the same code and supercells as its levels, with no dispersion forces. The rev-vdW-DF2 value comes from single points in VASP on r²SCAN's structures and spins, at each charge within 0.5 eV of the lowest in r²SCAN. HSE06's and rev-vdW-DF2's formation energies haven't been checked against measurements.", "r²SCAN+rVV10": {"program": "VASP, shifted towards our DFT code", "charge": 1, "energy_eV": -1.58}, "HSE06": {"no_value": "It isn't settled in this method."}, "rev-vdW-DF2": {"program": "VASP, shifted towards our DFT code", "charge": 1, "energy_eV": -1.48}, "agreement": {"on_the_sign": "they agree", "spread_eV": 0.1, "spread_as_percent_of_the_mean_size": 7}}, "explaining_quantities": {"about": "These are for the first supercell, and the charges that came out stable, except those whose energy is only an estimate. Each functional relaxes from the last one's structure, and stops once it's predicted to gain under 8 meV more (16 in r²SCAN, after its first step), so distances may be a few hundredths of an Å off its own minimum, or still the last one's. One k-point can split bonds that should be equal, by as much as 6% for a soft centre in a narrow gap, and so a splitting of that size doesn't show a real distortion. A guest's move off its site may be false too. Orbitals are Kohn–Sham ones at the supercell's one k-point, which misses the band edges, and count from that functional's own valence-band top with no correction for the cell's charge, so they aren't transition levels. The nearest atoms needn't all be bonded.", "host_band_edges_on_r²SCAN+rVV10's_structure_with_the_mean_potentials_aligned": {"r²SCAN+rVV10": {"valence_band_top_eV": 0.0, "conduction_band_bottom_eV": 1.09}, "HSE06": {"valence_band_top_eV": -0.21, "conduction_band_bottom_eV": 1.21}}, "host_static_permittivity_in_r²SCAN_principal_values": [12.8, 101.4, 108.6], "r²SCAN+rVV10": {"moments_and_shares": "within VASP's atomic spheres", "by_charge": {"+1": {"no_atom_moved_in_this_functional": true, "nearest_atoms_Å": {"Se": [2.46, 2.49, 2.49, 2.5]}, "largest_move_of_a_host_atom_Å": 0.15, "the_cell's_moment_μB": 0, "highest_filled_orbital": {"eV": -0.12, "percent_on_the_guest": 0}, "lowest_empty_orbital": {"eV": 1.31, "percent_on_the_guest": 1}}, "-1": {"is_settled": false, "nearest_atoms_Å": {"Se": [2.44, 2.47, 2.49, 2.5]}, "largest_move_of_a_host_atom_Å": 0.87, "the_cell's_moment_μB": 0, "highest_filled_orbital": {"eV": 0.22, "percent_on_the_guest": 0}, "lowest_empty_orbital": {"eV": 1.32, "percent_on_the_guest": 0}}}}, "DD-RSH-CAM": {"moments_and_shares": "Hirshfeld's and Voronoi's, in our DFT code", "by_charge": {"+1": {"nearest_atoms_Å": {"Se": [2.46, 2.48, 2.49, 2.5]}, "largest_move_of_a_host_atom_Å": 0.14, "the_cell's_moment_μB": 0, "highest_filled_orbital": {"eV": -0.13, "percent_on_the_guest": 0}, "lowest_empty_orbital": {"eV": 1.67, "percent_on_the_guest": 2}}, "-1": {"is_settled": false, "nearest_atoms_Å": {"Se": [2.43, 2.47, 2.48, 2.49]}, "largest_move_of_a_host_atom_Å": 0.95, "the_cell's_moment_μB": 0, "highest_filled_orbital": {"eV": 0.19, "percent_on_the_guest": 0}, "lowest_empty_orbital": {"eV": 1.66, "percent_on_the_guest": 0}}}}}, "structure": {"host": {"relaxed_in": "r²SCAN+rVV10", "relaxed_by": "our DFT code", "cell": {"a": 12.011, "b": 3.989, "c": 11.609}, "sites": [["Sb", "4c", 0.0304, 0.25, 0.171], ["Sb", "4c", 0.3552, 0.25, 0.9615], ["Se", "4c", 0.0531, 0.25, 0.6286], ["Se", "4c", 0.2104, 0.25, 0.3061], ["Se", "4c", 0.3721, 0.25, 0.5542]], "starting_structure": "a measured one from the Crystallography Open Database"}, "defect_in_r²SCAN+rVV10": {"supercell_vectors_Å": [[0.0, 0.0, -11.609], [0.0, -11.966, 0.0], [-12.011, 0.0, 0.0]], "the_16_nearest_atoms_from_the_guest_by_charge_Å": {"+1": [["Se", 2.28, 0.01, -0.93], ["Se", -0.78, 2.01, 1.24], ["Se", -1.79, -0.05, -1.74], ["Se", -0.78, -2.02, 1.24], ["Sb", -1.55, -0.01, 3.09], ["Sb", -2.94, 1.99, -0.34], ["Sb", -2.95, -2.05, -0.34], ["Sb", 1.06, 2.0, -2.89], ["Sb", 1.06, -2.01, -2.89], ["Sb", 3.21, -1.96, 1.43], ["Sb", 3.2, 2.04, 1.44], ["Se", -3.91, 0.01, 1.99], ["Se", 2.15, -3.97, -0.9], ["Se", 2.15, 4.0, -0.9], ["Se", 1.25, 1.97, 4.01], ["Se", -1.72, 3.95, -1.71]], "-1, not settled": [["Se", -2.26, -0.02, 0.93], ["Se", 0.8, 2.02, -1.18], ["Se", 0.82, -2.04, -1.17], ["Se", 1.81, 0.01, 1.73], ["Sb", 1.62, -0.01, -3.08], ["Sb", -1.08, 1.96, 2.81], ["Sb", -1.09, -1.96, 2.82], ["Sb", 3.05, -1.95, 0.32], ["Sb", 3.06, 1.96, 0.25], ["Sb", -3.1, 1.91, -1.38], ["Sb", -3.1, -2.0, -1.38], ["Se", 3.92, 0.0, -1.88], ["Se", -2.1, 3.97, 0.87], ["Se", -2.09, -3.99, 0.86], ["Se", -0.21, 0.0, 4.61], ["Se", -1.17, -1.97, -4.05]]}}}, "notes": {"on all the methods": ["Charges from +1 to −1 were calculated, in a supercell of 60 atoms whose images lie 11.6 Å apart. There, at one mean-value k-point, away from Γ, VASP relaxed 73 defect structures with PBEsol, and then, with r²SCAN+rVV10, the best at each charge that the defect held. A relaxation stops, often at its first step in the second functional, once it is predicted to gain under 4 meV more in the first or 8 meV in the second (16 after its first step), and that gain is counted. One that runs out of steps may have up to 50 meV left. The size correction (after Kumagai and Oba) uses a static permittivity of 13 to 109 by axis. Of the structures in PBEsol, 48 began from random places, at charges of +1 and −1, and eight of these came to no usable end. An earlier best structure at each such charge was also relaxed further in PBEsol, towards a tolerance of 0.2 meV. Where PBEsol left other forms near the best there, the lowest few were relaxed in r²SCAN+rVV10 too. That stage, with its finds carried to nearby charges, lowered the first supercell's own state by 0.24 eV at −1. Since the first supercell's size can decide between close structures, three more of them, at a charge of −1, were relaxed in r²SCAN+rVV10 in a larger one too. No clearly lower state came of that.", "Only its likeliest places and some random ones were calculated, so a lower one may have been missed.", "A guest that takes a host atom's site, and leaves that atom between the others, can count as this defect too, but the search often misses such forms. The values aren't compared with those of the two as separate defects, which may cost less.", "Every value leaves out spin–orbit coupling, which in r²SCAN+rVV10 narrows the host's gap by 0.09 eV (8%).", "The host was relaxed with its symmetry kept. On a coarser k-mesh that both codes took, VASP's gap with the supercell's PAW files differs from our DFT code's in HSE06 by −0.030 eV (−2.1%), and in DD-RSH-CAM by −0.054 eV (−4.0%). The conduction-band bottom is set by our DFT code's gap, so depths below it from VASP's cells would change by as much against VASP's own.", "DD-RSH-CAM's share of exact exchange comes from the electronic permittivity in r²SCAN, and wasn't made self-consistent. Fitted to the screening in the random-phase approximation on r²SCAN's bands, its inverse range is 1.19 Å⁻¹.", "The search can still miss a lower structure. In 91 settled defects of a random sample, twelve further random starting structures at each charge that they held lowered the least energy at some Fermi level by over 0.1 eV in 11, in r²SCAN's first supercell. The median of those falls was 0.4 eV (17% of the gap), and the largest 1.9 eV. Counting unstable charges too, 27 of 424 states fell by over 0.1 eV. This record's search had one more round than was tested there, and how often that still misses a structure wasn't measured.", "At a charge of −1, the search's last stage replaced its earlier state, for a gain of under 0.5 eV. That earlier state could still be the lower in a larger supercell or a hybrid.", "To scale any error here, 0.1 eV is 7.1% of this crystal's gap in HSE06. The tests and other runs of ours that the methods' notes cite mostly used earlier builds of the programs."], "on r²SCAN+rVV10": ["Aligned by the mean electrostatic potential, HSE06's valence-band top lies 0.21 eV below r²SCAN+rVV10's, and its conduction-band bottom 0.12 eV above r²SCAN+rVV10's, whose gap is 1.09 eV with the supercell's settings. Unless it is said below, a deep level stays put while those edges move, so its depth changes by that edge's shift.", "With r²SCAN+rVV10, VASP also relaxed the states that are stable or nearly so in a larger supercell, of 120 atoms whose images lie 16.7 Å apart, and corrected them likewise. That changed their energies by 0.00 eV at +1 and +0.06 eV at −1. In that cell they and the perfect crystal were last relaxed with four k-points in place of one, which by itself changed their energies by up to 0.01 eV. The results include those changes, while the structures are the first cell's. Any other charge takes the change of the nearest one that was repeated. Counting from the valence-band top, the first cell alone gave (+1/−1) at 1.21 eV. Not all of that is settled.", "At a charge of +1, it has 4 Se at 2.46 to 2.50 Å. At a charge of −1, it has 4 Se at 2.44 to 2.50 Å, and 2 Sb atoms have moved 0.8 to 0.9 Å off their sites.", "From its element at 0 K, whatever else that would form, it costs 1.93 eV less.", "At a charge of −1 the defect has more electrons than its kind usually holds. The extra electrons may be trapped on the host's atoms beside it, and no run shows whether they would be lower if trapped far away.", "A charge more negative than 0 would be unusual for this defect, and isn't counted. Whether a charge more negative than +1 is stable isn't known, since that turns on an energy that this method can't give.", "These numbers aren't settled, and are only for information. With the Fermi level at the valence-band top, the formation energy came out at 2.14 eV at a charge of −1. Counted from the valence-band top, the runs put the level (+1/−1) at 1.25 eV.", "With the Fermi level less than 0.35 eV above the valence-band top its energy is below zero, so it would form until it had pushed the Fermi level back.", "The chemical potentials rest on energies at 0 K in r²SCAN+rVV10, by our DFT code, of the elements, the host and any competing phases, each relaxed within its symmetry and searched for lower magnetic states in small cells. Those phases were picked from lists of known and predicted crystals by earlier calculations and learned potentials' estimates, so one may have been missed. Unmeasured cells that seem to be only the host with a little of the guest weren't counted.", "The potentials depend on a compound of which our lists have no measured structure. If it isn't really so stable, the defect would usually cost less.", "Only the nearest neighbours are listed, so longer bonds may be left out."], "on HSE06": ["Our DFT code then relaxed the perfect cell and two of the defect's structures in HSE06, on the same lattice but without dispersion forces. The perfect cell's atoms moved by up to 0.03 Å, which gained 0.14 eV, and the defect's structures were given the same moves beforehand. The valence-band top and the gap of 1.44 eV are HSE06's by our DFT code for the crystal's own cell, whose atoms were relaxed likewise, but on a k-mesh and with its symmetry kept. That widened the gap by 0.03 eV.", "At each structure's end our DFT code searched for a lower electronic state, with the net spin free. The atoms were held in that search, so it can miss a state that is lower only once they have moved. For the states that count it found none more than 0.03 eV lower.", "With r²SCAN+rVV10, VASP also relaxed the states that are stable or nearly so in a larger supercell, of 120 atoms whose images lie 16.7 Å apart, and corrected them likewise. That changed their energies by 0.00 eV at +1 and +0.06 eV at −1. In that cell they and the perfect crystal were last relaxed with four k-points in place of one, which by itself changed their energies by up to 0.01 eV. HSE06 wasn't run in that cell, and its energies at those charges are given the same changes. Any other charge takes the change of the nearest one that was repeated.", "Its levels in HSE06 aren't settled, since not every run finished soundly.", "Counting from the valence-band top, the study from r²SCAN+rVV10's energies, in HSE06's gap of 1.41 eV on r²SCAN's structure, has (+1/−1) at 1.25 eV. Not all of that study's levels are settled.", "These further numbers aren't settled. A state at a charge of −1 isn't counted, since in the hybrid even the atoms far from the defect moved a long way. If it is counted, then by HSE06's own states, at +1 and −1, (+1/−1) lies 0.12 eV below the conduction-band bottom."], "on DD-RSH-CAM": ["Our DFT code then relaxed the perfect cell and two of the defect's structures in DD-RSH-CAM, on the same lattice but without dispersion forces. The perfect cell's atoms moved by up to 0.03 Å, which gained 0.07 eV, and the defect's structures were given the same moves beforehand. The valence-band top and the gap of 1.37 eV are DD-RSH-CAM's by our DFT code for the crystal's own cell, whose atoms were relaxed likewise, but on a k-mesh and with its symmetry kept. That widened the gap by 0.02 eV. DD-RSH-CAM's share of exact exchange falls from 100% at short range to 7% at long range, which is the inverse of the crystal's electronic permittivity, and is half way between at 0.4 Å.", "The study in r²SCAN has these doubts. A charge more negative than 0 would be unusual for this defect, and isn't counted. Whether a charge more negative than +1 is stable isn't known, since that turns on an energy that this method can't give. The hybrid started only from its structures, so a level beside a charge of −1 isn't settled here either.", "At each structure's end our DFT code searched for a lower electronic state, with the net spin free. The atoms were held in that search, so it can miss a state that is lower only once they have moved. For the states that count it found none more than 0.03 eV lower.", "With r²SCAN+rVV10, VASP also relaxed the states that are stable or nearly so in a larger supercell, of 120 atoms whose images lie 16.7 Å apart, and corrected them likewise. That changed their energies by 0.00 eV at +1 and +0.06 eV at −1. In that cell they and the perfect crystal were last relaxed with four k-points in place of one, which by itself changed their energies by up to 0.01 eV. DD-RSH-CAM wasn't run in that cell, and its energies at those charges are given the same changes. Any other charge takes the change of the nearest one that was repeated.", "As the Fermi level rises through the gap, the defect's charge seems to go from +1 to −1. (+1/−1) isn't settled, and came out 1.27 eV above the valence-band top and 0.10 eV below the conduction-band bottom. It takes more than one electron at once, but there the charge 0 lies 0.10 eV higher by a hydrogen-like estimate, so near that a negative U isn't shown.", "Counting from the valence-band top, the study from r²SCAN+rVV10's energies, in HSE06's gap of 1.4 eV, has (+1/−1) at 1.25 eV. That puts (+1/−1) 0.17 eV below HSE06's conduction-band bottom. Not all of that study's levels are settled.", "At a charge of +1, it has 4 Se at 2.46 to 2.50 Å. At a charge of −1, it has 4 Se at 2.43 to 2.49 Å, and 2 Sb atoms have moved 0.9 Å off their sites.", "The defect's own relaxation in DD-RSH-CAM gained 0.01 eV at +1 and 0.05 eV at −1.", "At a charge of −1 the defect has more electrons than its kind usually holds. The extra electrons may be trapped on the host's atoms beside it, and no run shows whether they would be lower if trapped far away.", "Only the nearest neighbours are listed, so longer bonds may be left out."]}, "run_times": ["HSE06 single point, with a search for lower states, in our DFT code (60 atoms): 978 s on 8 vCPUs (Intel Xeon).", "HSE06 relaxation, with a search for lower states, in our DFT code, 3 runs (60 to 61 atoms): 400 to 1,123 s each on 8 vCPUs (AMD EPYC, Intel Xeon).", "HSE06 band edges of the host in our DFT code (20 atoms): 21 s on 16 vCPUs (AMD EPYC).", "HSE06 relaxation of the host's own cell in our DFT code (20 atoms): 90 s on 8 vCPUs (AMD EPYC).", "HSE06 band edges of the host in our DFT code (20 atoms): 42 s on 8 vCPUs (Intel Xeon).", "DD-RSH-CAM single point, with a search for lower states, in our DFT code (60 atoms): 893 s on 8 vCPUs (Intel Xeon).", "DD-RSH-CAM relaxation, with a search for lower states, in our DFT code, 3 runs (60 to 61 atoms): 708 to 785 s each on 8 vCPUs (Intel Xeon).", "DD-RSH-CAM band edges of the host in our DFT code (20 atoms): 33 s on 16 vCPUs (AMD EPYC).", "DD-RSH-CAM relaxation of the host's own cell in our DFT code (20 atoms): 147 s on 8 vCPUs (AMD EPYC).", "DD-RSH-CAM band edges of the host in our DFT code (20 atoms): 92 s on 8 vCPUs (AMD EPYC).", "r²SCAN+rVV10 single point, with a search for lower states, in our DFT code, 3 runs (60 to 61 atoms): 90 to 261 s each on 8 vCPUs (Intel Xeon).", "r²SCAN+rVV10 single point of a reference in our DFT code (1 atoms): 7 s on 8 vCPUs (Intel Xeon)."]}